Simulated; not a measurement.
{"formula": "C17H13N3O2S", "space_group": "P-1", "property": "effective masses", "method": {"name": "r²SCAN+rVV10 without spin–orbit coupling or phonons, as the bare bands' conductivity masses, averaged over each edge's carriers at 300 K", "program": "The DFT code and BoltzTraP2 26.3.1"}, "notes": ["A carrier's mass is the harmonic mean over directions.", "The distance to the next band is the least at one k-point, among the states within 0.1 eV of the edge.", "Values are capped at 50 mₑ. A heavier mass is only rough, and the interpolation's noise can make it far too light.", "Coordinates of k are in the reciprocal axes of the conventional cell.", "The remaining notes are on the crystal's structure and ground state.", "In a crystal of molecules, the gap in r²SCAN+rVV10 was typically 35 to 45% narrower than by G₀W₀ in our tests."], "caution": "Some of these results are doubtful; see the notes after them.", "structure": {"cell": {"a": 4.215, "b": 10.375, "c": 16.237, "alpha": 87.94, "beta": 92.41, "gamma": 81.44}, "sites": [["C", "2i", 0.0392, 0.3203, 0.285], ["C", "2i", 0.0376, 0.772, 0.1167], ["C", "2i", 0.0281, 0.7681, 0.7735], ["C", "2i", 0.0632, 0.2473, 0.1459], ["C", "2i", 0.0792, 0.6863, 0.63], ["C", "2i", 0.2032, 0.4225, 0.2627], ["C", "2i", 0.2238, 0.3499, 0.124], ["C", "2i", 0.2565, 0.1476, 0.7774], ["C", "2i", 0.2829, 0.035, 0.9081], ["C", "2i", 0.2957, 0.4383, 0.1823], ["C", "2i", 0.288, 0.2824, 0.6477], ["C", "2i", 0.3522, 0.919, 0.4236], ["C", "2i", 0.3602, 0.1632, 0.6922], ["C", "2i", 0.3884, 0.0407, 0.8285], ["C", "2i", 0.4026, 0.2948, 0.5693], ["C", "2i", 0.4563, 0.9399, 0.3453], ["C", "2i", 0.477, 0.5468, 0.1599], ["H", "2i", 0.0082, 0.1807, 0.0992], ["H", "2i", 0.1594, 0.8461, 0.7558], ["H", "2i", 0.1461, 0.3653, 0.6735], ["H", "2i", 0.2586, 0.4892, 0.3093], ["H", "2i", 0.2085, 0.9977, 0.4536], ["H", "2i", 0.2782, 0.7926, 0.5523], ["H", "2i", 0.2911, 0.362, 0.0608], ["H", "2i", 0.2847, 0.4922, 0.8599], ["H", "2i", 0.35, 0.3864, 0.5337], ["H", "2i", 0.3707, 0.9523, 0.9501], ["H", "2i", 0.3955, 0.0362, 0.316], ["H", "2i", 0.5062, 0.6078, 0.212], ["H", "2i", 0.431, 0.0352, 0.1915], ["O", "2i", 0.0849, 0.5955, 0.5841], ["O", "2i", 0.1822, 0.7974, 0.6106], ["N", "2i", 0.0382, 0.2421, 0.8052], ["N", "2i", 0.0714, 0.1284, 0.9371], ["N", "2i", 0.4202, 0.8044, 0.4657], ["S", "2i", 0.3108, 0.653, 0.0726]], "relaxed_in": "r²SCAN+rVV10", "starting_structure": "a measured one from the Crystallography Open Database"}, "values": {"electron_mass_mₑ": 5.1, "electron_masses_by_direction_mₑ": {"along a": 1.8, "at 3° from the normal to the ac plane": 38, "normal to the ab plane": "over 50"}, "electron_density_of_states_mass_mₑ": 5.1, "effective_density_of_conduction_states_at_300_K_per_cm3": 2.9e+20, "conduction_bottom_at": "zone-boundary point k = (0, 0.5, 0)", "distance_to_the_next_conduction_band_eV": 0.03, "hole_mass_mₑ": 11, "hole_masses_by_direction_mₑ": {"along a": 3.8, "normal to the ab plane": "over 50", "at 2° from the normal to the ac plane": "over 50"}, "hole_density_of_states_mass_mₑ": 9.7, "effective_density_of_valence_states_at_300_K_per_cm3": 7.6e+20, "valence_top_at": "zone-boundary point k = (0.5, 0, −0.5)", "distance_to_the_next_valence_band_eV": 0.0}, "ground_state": {"method": "r²SCAN+rVV10", "program": "dft", "energy_above_hull_meV_per_atom": 221, "magnetic_order": "none"}, "notes_on_the_results": {"notes": ["Electrons, whose edge lies at the zone-boundary point k = (0, 0.5, 0): 1.79 mₑ along a, 38.4 at 3° from the normal to the ac plane and 190 normal to the ab plane, with a harmonic mean of 5.08. Their density-of-states mass, with all bands and valleys, is 5.07 mₑ. At the edge's own wavevector, the next band lies 0.05 eV higher. Among the states within 0.1 eV of the edge, that vertical distance falls to about 0.03 eV.", "Holes, whose edge lies at the zone-boundary point k = (0.5, 0, −0.5): 3.77 mₑ along a, 98 normal to the ab plane and 110 at 2° from the normal to the ac plane, with a harmonic mean of 10.6. Their density-of-states mass, with all bands and valleys, is 9.70 mₑ. At the edge's own wavevector, the next band lies 0.01 eV lower. Among the states within 0.1 eV of the edge, that vertical distance falls to zero.", "HSE06 puts the valence top at zone-boundary point k = (0.5, 0, 0), so the holes' masses may differ from these.", "The remaining notes are on the crystal's structure and ground state.", "Its volume ends 6% smaller than in the measured structure from which it began. The calculation leaves out thermal and zero-point expansion."], "on_the_method": {"known_error": "We have no test on crystals of molecules or on bands as narrow as its electrons' and holes', whose masses depend strongly on the functional, and whose real carriers often hop as small polarons."}}, "run_times": {"this_property": ["r²SCAN+rVV10 single point with band energies, 6 runs (72 atoms, 16 k-points): from 9 s (bands at 1 k-point) to 58 s (bands at 320 k-points) on 16 vCPUs (AMD EPYC), summing to 3.3 min.", "BoltzTraP2, band interpolation and Boltzmann transport (72 atoms, 8 bands, 561 irreducible k-points): 5 s on 4 vCPUs (Intel Xeon).", "Together these used 53 vCPU-minutes."]}}